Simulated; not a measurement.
{"formula": "MgHg2CdS4", "space_group": "I-42m", "property": "dielectric response", "method": {"name": "r²SCAN perturbation theory for the field, and r²SCAN+rVV10 finite displacements for the vibrations, at 0 K", "program": "dft", "known_error": "In our tests against measurements, in r²SCAN, electronic permittivities of main-group and closed-shell compounds were typically 4% too high (65 crystals), and static ones under 20 were 4% off (85, mostly measured at room temperature)."}, "notes": ["In our tests on crystals that have gaps under 1.5 eV and no Pb or Bi, the electronic permittivity was up to 40% off.", "The indices and the reflectance, at normal incidence, hold well below the gap and above the vibrations, and the polarisability is by Clausius and Mossotti's relation. A single permittivity is a mean over directions, and the single index and the reflectance follow from the mean electronic permittivity. The principal indices are listed lowest first, and the birefringence is their spread.", "Tensors have x along a and y in the plane of a and b, and a Born tensor is that of the atom at its site's listed position, with a row for each direction of the field.", "The listed frequencies are harmonic, at Γ and transverse, with each degenerate set given once. Stability away from Γ wasn't calculated.", "The static permittivity is for a cell that keeps its shape, so it leaves out any part from a piezoelectric strain.", "The values leave out spin–orbit coupling.", "The remaining notes are on the crystal's structure and ground state.", "Without spin–orbit coupling, a narrow gap in r²SCAN+rVV10 of a compound of Sb, Te, Hg or Tl can be too wide as well as too narrow."], "caution": "Some of these results are doubtful; see the notes after them.", "structure": {"cell": {"a": 5.839, "c": 11.551}, "sites": [["Mg", "2a", 0, 0, 0], ["Hg", "4d", 0, 0.5, 0.25], ["Cd", "2b", 0, 0, 0.5], ["S", "8i", 0.2431, 0.2431, 0.12]], "relaxed_in": "r²SCAN+rVV10", "starting_structure": "a calculated one from the Alexandria database"}, "values": {"static_permittivity": 13.2, "electronic_permittivity": 6.24, "ionic_permittivity": 6.99, "refractive_index": 2.5, "principal_refractive_indices": [2.464, 2.514, 2.514], "birefringence": 0.05, "reflectance_below_the_gap": 0.183, "electronic_polarisability_Å3_per_formula_unit": 29.9, "static_permittivity_tensor": [[14.3, 0, 0], [0, 14.3, 0], [0, 0, 11.0]], "electronic_permittivity_tensor": [[6.32, 0, 0], [0, 6.32, 0], [0, 0, 6.07]], "born_charges_e": [{"site": "Mg", "mean": 1.92, "tensor": [[1.85, 0, 0], [0, 1.85, 0], [0, 0, 2.06]]}, {"site": "Hg", "mean": 2.59, "tensor": [[2.71, -0.17, 0], [0.17, 2.71, 0], [0, 0, 2.37]]}, {"site": "Cd", "mean": 2.22, "tensor": [[2.11, 0, 0], [0, 2.11, 0], [0, 0, 2.43]]}, {"site": "S", "mean": -2.33, "tensor": [[-2.34, 0.24, -0.02], [0.24, -2.34, -0.02], [0.02, 0.02, -2.31]]}], "infrared_active_frequencies_cm-1": [35, 55, 78, 150, 162, 225, 246, 270, 342, 343], "permittivity_that_each_adds": [1.94, 0.37, 0.05, 0.74, 1.02, 1.6, 0.69, 0.02, 0.38, 0.17], "other_optical_frequencies_cm-1": [26, 268, 278, 282, 285], "highest_polar_longitudinal_frequency_cm-1": 365}, "ground_state": {"method": "r²SCAN+rVV10", "program": "dft", "energy_above_hull_meV_per_atom": 42, "magnetic_order": "none"}, "notes_on_the_results": {"notes": ["The least direct gap is only 1.12 eV in r²SCAN, whose gaps are usually too narrow, so the electronic permittivity and the figures that follow from it may be too large. In our tests r²SCAN's ε∞ was 7% above measurement in GaAs, but 29% in Cu₂O, whose band edge has d states.", "Of the 6.99 that the ions add to the mean permittivity, 1.94 comes from the vibration at 35 cm⁻¹ (kinetic energy 45% Cd, 33% Hg and 16% S), 1.60 from that at 225 cm⁻¹ (84% S) and 1.02 from that at 162 cm⁻¹ (39% S, 29% Cd, 21% Mg and 12% Hg). The polar vibrations' mean frequency, weighted by what each adds and taken over inverse squares, is 62 cm⁻¹.", "The lowest optical vibration's kinetic energy is 95% Hg, and the highest one's 51% Mg and 49% S."]}, "run_times": {"this_property": ["r²SCAN+rVV10 finite-difference Γ-point phonons with their ground state (8 atoms, 147 k-points): 39 s on 16 vCPUs (AMD EPYC).", "r²SCAN DFPT permittivity and Born charges with their ground state (8 atoms, 147 k-points, 147-point k-mesh for the density and further k-points of its own for the field's response): 43 s on 16 vCPUs (AMD EPYC).", "Together these used 22 vCPU-minutes."]}}